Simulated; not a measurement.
{"formula": "Y2(CN2)3", "space_group": "C2/m", "property": "point defect", "of": {"defect": "interstitial N"}, "method": {"name": "r²SCAN supercell at one k-point, searched from several starting structures in PBEsol, relaxed in VASP, given its energies by single points in our DFT code, corrected for its size, and set against HSE06's band edges", "program": "VASP 6.6.1 for the supercells' structures, with our DFT code for their energies, our DFT code for the band edges and the permittivity, our DFT code for the search for higher spins, and pydefect 0.10.1 for the correction", "known_error": "This sort of defect wasn't checked systematically, but donors' levels deeper than 0.1 eV were 0.4 eV from measured ones on average, and anion vacancies' 0.6 eV; formation energies were 0.5 eV off for Schottky and Frenkel pairs, nearly all in halides, and a like calculation of neutral oxygen vacancies was 0.8 eV off. All those tests but the oxygen vacancies' had VASP's energies for the supercells, and not our DFT code's. For those energies the cells weren't relaxed again in our DFT code, which would usually change the energies only slightly. A capture's relaxation and emission peak are more sensitive to that."}, "notes": ["Charges from +3 to −3 were calculated, in a supercell of 66 atoms whose images lie 10.1 Å apart. There, at one mean-value k-point, away from Γ, VASP relaxed 23 defect structures with PBEsol, and then, with r²SCAN, the best at each charge that the defect held. A relaxation stops, often at its first step in the second functional, once it is predicted to gain under 4 meV more in the first or 8 meV in the second, and that gain is counted. One that runs out of steps may have up to 50 meV left. The size correction (after Kumagai and Oba) uses a static permittivity of 7.9 to 15.9 by axis.", "The remaining notes are on the crystal's structure and ground state.", "The gap in r²SCAN is typically 20 to 30% too narrow, by our tests."], "caution": "Some of these results are doubtful; see the notes after them.", "structure": {"cell": {"a": 14.299, "b": 3.779, "c": 5.22, "beta": 95.95}, "sites": [["Y", "4i", 0.1342, 0, 0.5704], ["C", "2a", 0, 0, 0], ["C", "4i", 0.3284, 0, 0.9057], ["N", "4i", 0.0118, 0, 0.2354], ["N", "4i", 0.31, 0, 0.6682], ["N", "4i", 0.3434, 0, 0.1377]], "relaxed_in": "r²SCAN", "starting_structure": "a calculated one from the Materials Cloud three-dimensional crystals database, as copied in the data set Massive Atomic Diversity"}, "values": {"host_band_gap_eV": 3.57, "stable_charges": [2, 1, 0, -1, -3], "further_charges_may_be_stable": true, "transition_levels": [{"charges": "+2/+1", "above_valence_band_eV": 0.29, "below_conduction_band_eV": 3.28}, {"charges": "+1/0", "above_valence_band_eV": 1.21, "below_conduction_band_eV": 2.36}, {"charges": "0/-1", "above_valence_band_eV": 1.98, "below_conduction_band_eV": 1.58}, {"charges": "-1/-3", "above_valence_band_eV": 2.92, "below_conduction_band_eV": 0.65}], "formation_energy_with_fermi_level_at_valence_band_top_eV": {"+2": 2.6, "+1": 2.89, "0": 4.1, "-1": 6.08, "-2": 9.23, "-3": 11.93}, "formation_energy_with_fermi_level_in_mid_gap_eV": 4.1, "growth_for_these_energies": {"chemical_potentials_from_elements_at_0_K_eV": {"N": -0.61}, "in_equilibrium_with": ["elemental C", "solid YN from the Materials Project"]}, "unpaired_electrons": {"+2": 1, "+1": 0, "0": 1, "-1": 0, "-3": 0}, "capture_of_a_carrier": {"charge_before": -1, "captures": "hole", "zero_phonon_line_eV": 1.98, "relaxation_energy_eV": 0.91, "mean_phonon_energy_meV": 65, "huang_rhys_factor": 14.1, "classical_barrier_to_nonradiative_capture_eV": 0.31, "emission_peak_if_radiative_eV": 1.07, "emission_width_at_300_K_eV": 0.62}}, "ground_state": {"method": "r²SCAN", "program": "our DFT code", "energy_above_hull_meV_per_atom": 0, "magnetic_order": "none"}, "notes_on_the_results": {"notes": ["Aligned by the mean electrostatic potential, HSE06's valence-band top lies 0.47 eV below r²SCAN's, and its conduction-band bottom 0.31 eV above r²SCAN's, whose gap is 2.79 eV with the supercell's settings. Unless it is said below, a deep level stays put while those edges move, so its depth changes by that edge's shift.", "The formation energies and levels are from single points in our DFT code with r²SCAN, at the same k-point, on the structures that VASP relaxed: the perfect cell's and the defect's at charges of +3, +2, +1, 0, −1, −2 and −3. The elements' energies are our DFT code's too, as the chemical potentials are. The structures, the spins, the orbitals that decide which states count and the relaxation that follows a capture are VASP's. So are r²SCAN's own gap and band edges above, and the energy by which the perfect crystal traps a carrier, which therefore compares only roughly with the energies here.", "The level (−1/−3) takes more than one electron at once (negative U), and there the charge −2 lies 0.23 eV higher.", "At a charge of −3, it has 1 C at 1.32 Å. At a charge of −1, it has 1 N at 1.44 Å. At a charge of 0, with one unpaired electron and 71% of the atoms' spin on one N, it has 1 N at 1.38 Å. At a charge of +1, it has 2 N at 1.46 Å. At a charge of +2, with one unpaired electron and 52% of the atoms' spin on one N, it has 2 N at 1.38 Å.", "At a charge of +3 it or the atoms near it can rearrange, but the best such structure that was found seems to miss being stable by 0.39 eV (which isn't settled) where it comes nearest: it has 2 N at 1.32 Å, and 2 N atoms have moved 0.7 Å towards it.", "By these energies the crystal can't form from N₂ at 1000 K and 1 bar (−1.03 eV for N), so the growth that needs the least of that gas is taken, whether or not it is the best. From its element at 0 K, whatever else that would form, it costs 0.61 eV less.", "Where a closed shell's last filled and first empty orbitals lay close in energy and were at least partly localised, our DFT code relaxed it in r²SCAN both without spin and as a triplet. For the charge of +3, where they lay 0.26 eV apart, the triplet puts a hole into the valence band, and so isn't counted as a state of the defect; its total energy is 0.02 eV higher than the closed shell's. With the true, wider gap the defect might hold such a triplet, so the spin at +3 is unsure in r²SCAN. No state with opposed spins and no net moment was sought.", "At a charge of −1 the defect can capture a hole from the valence-band top, which frees 1.98 eV. The atoms then move, by 2.9 amu^½ Å in mass-weighted distance, and give 0.91 eV to phonons, so the emission peaks at 1.07 eV. Of that relaxation, 0.29 eV is the correction for the cell's size, mostly for the ions' polarisation beyond it. The motion and its forces are only those within the cell. By the forces that set off that motion, the phonons' mean energy is 65 meV, and so the Huang–Rhys factor is 14. That makes the band 0.57 eV wide at half its height in the cold, and 0.62 eV at 300 K. The two states' parabolas cross 0.31 eV up, which is the classical barrier to capture without light. Any error in HSE06's gap passes into these energies. Stiff modes rule the phonons' mean energy, so the Huang–Rhys factor is a lower bound. The hole is taken from its band's edge, though by this method it first traps itself in this crystal, by 0.38 eV, which would lower the zero-phonon line by as much. In our tests in GaN, this method's emission peaks were 0.15 to 0.9 eV too low.", "That near the valence-band top, and at so high a charge, (+2/+1) may not lie in the gap at all, given the error of the correction for the cell's size.", "This method gives each carrier all of its band edge's move from r²SCAN to HSE06, or none of it, though a carrier may really take a part. Carriers that several atoms near the defect share are given none, which may leave the calculated state too low at a charge of +3 and +2. So the energy at a charge of +3 turns on that, and isn't settled.", "These numbers aren't settled, and are only for information. With the Fermi level at the valence-band top, the formation energy came out at 3.00 eV at a charge of +3.", "The level (+2/+1) lies inside r²SCAN's own valence band, and would leave the gap if it moved with that edge to HSE06's. By this method, the last hole at a charge of +2 is bound hardly more deeply, if at all, than one that traps itself in the perfect crystal, which gains 0.38 eV with its self-interaction avoided. So it may belong or pass to the host, and that charge may not be stable. Each charge's spin was chosen in PBEsol, unless a triplet was run as above, and at a k-point that splits degenerate levels, so a higher one may be the true one. Only its likeliest places were calculated, so a lower one may have been missed. Only the nearest neighbours are listed, so longer bonds may be left out. HSE06 often makes so wide a gap too narrow, by a few tenths of an eV or, in the widest, by over 2 eV, so levels may lie further from one edge or both than is given, and one just inside the true gap may be missed. The edges' error also passes into the formation energies of charged states, and of those with a shallow or localised carrier."]}, "run_times": {"this_property": ["Our DFT code, r²SCAN single point, 9 runs: from 6 s (11 atoms, 72 k-points) to 34 s (67 atoms, 1 k-point, spin-polarised) on 4 vCPUs (Intel Xeon), summing to 3.6 min.", "Our DFT code, HSE06 single point with band energies (11 atoms, 72 k-points, bands at 3 k-points): 37 s on 16 vCPUs (AMD EPYC).", "Our DFT code, r²SCAN single point with band energies (11 atoms, 162 k-points, bands at 4 k-points): 8 s on 4 vCPUs (AMD EPYC).", "Our DFT code, r²SCAN DFPT Γ-point phonons, permittivity and Born charges with their ground state (11 atoms, 135 k-points, further k-points of its own for the field's response): 19 s on 16 vCPUs (AMD EPYC).", "pydefect, finite-size charge corrections, 30 runs: 1 to 3 s each on 4 vCPUs, summing to 60 s.", "Our DFT code, r²SCAN relaxation of a supercell's atoms, to compare its spins, 2 runs (67 atoms, 1 k-point): 52 s (2 steps) and 4.4 min (spin-polarised, 6 steps) on 4 vCPUs (Intel Xeon).", "Its runs, timed or not, include those on the perfect crystal, and any on an element, but not those behind its hull of competing phases."]}}